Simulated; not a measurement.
{"formula": "Li2PbCuF8", "space_group": "Cmmm", "property": "refractive index and optical absorption", "method": {"name": "r²SCAN by independent particles, moved to HSE06's gap, without excitons, local fields, phonons or spin–orbit coupling", "program": "dft", "known_error": "We have no test on magnets, and in our tests on 54 other crystals with direct gaps over 1.2 eV, it missed the refractive index measured below the gap by 3% on average."}, "notes": ["The onsets share the error of HSE06's gap. In our tests on 44 magnetic insulators of 3d metals, HSE06 missed the measured gap, mostly an edge of absorption, by 0.7 eV on average, and was usually too wide.", "The remaining notes are on the crystal's structure and ground state.", "r²SCAN can choose the wrong magnetic order, or give one to a crystal that really has none."], "caution": "Some of these results are doubtful; see the notes after them.", "structure": {"cell": {"a": 6.485, "b": 6.663, "c": 6.541}, "sites": [["Li", "4k", 0, 0, 0.2838], ["Pb", "2b", 0.5, 0, 0], ["Cu", "2c", 0.5, 0, 0.5], ["F", "4g", 0.1866, 0, 0], ["F", "4h", 0.2132, 0, 0.5], ["F", "8n", 0, 0.2974, 0.2462]], "relaxed_in": "r²SCAN", "starting_structure": "a calculated one from the Alexandria database"}, "values": {"refractive_index_at_long_wavelengths": 1.54, "electronic_permittivity": 2.38, "refractive_index_at_589_nm": 1.56, "refractive_index_at_589_nm_by_polarisation": {"along a": 1.59, "along b": 1.5, "along c": 1.58}, "birefringence_at_long_wavelengths": 0.084, "birefringence_at_589_nm": 0.091, "abbe_number": 43, "onset_of_direct_absorption_at_1_per_μm_eV": 4.5, "onset_above_band_gap_eV": 0.96, "onset_of_direct_absorption_at_10_per_μm_eV": 4.97, "direct_absorption_at_589_nm_per_μm": 0, "efficiency_of_an_ideal_solar_cell_0.5_μm_thick_by_direct_absorption_percent": 0.2}, "ground_state": {"method": "r²SCAN", "program": "dft", "energy_above_hull_meV_per_atom": 52, "magnetic_order": "antiferromagnetic"}, "notes_on_the_results": {"notes": ["Every transition is moved up by 2.36 eV, which makes the least direct gap 3.58 eV, as in HSE06. The band gap in HSE06 is 3.54 eV, and without phonons nothing is absorbed between the two.", "The transition across r²SCAN's least direct gap is forbidden or nearly so: its Kane energy 2|p|²/m is under 0.01 eV. No transition at that point up to 3.0 eV higher has a mean Kane energy of 1 eV.", "Direct absorption that is under 1 per μm, but can still matter in a thick piece, begins at the least direct gap of 3.58 eV.", "Some polarisation reaches 1 per μm at 4.46 eV, and at 4.80 eV all of them do, a spread of 0.34 eV. By axis, it is first reached at 4.48 eV along a, 4.79 eV along b and 4.46 eV along c. In between, the strongest absorption falls back to 1.5 per μm, at 4.56 eV.", "Up to 11 eV, the mean ε₂, smoothed by 0.1 eV, has peaks of 0.59 at 5.0 eV, 1.6 at 7.5 eV, 1.5 at 8.5 eV and 1.7 at 10.3 eV.", "The shift exceeds the gap that it corrects, so the strength of the absorption near the edge is uncertain. Where that absorption is strong, the index is uncertain too, even at long wavelengths. In a magnet one shift for all transitions is crude, and those within an ion's own shell, which colour many such crystals, are missing. If p, d or f levels of Pb form a band edge, spin–orbit coupling mixes them, which can brighten a weak or forbidden transition, though not one that parity forbids, and can shrink the spread between polarisations.", "The order of its spins splits polarisations that the given structure makes alike, so the spread of the onsets is unsure, and the birefringence may owe something to that order.", "The remaining notes are on the crystal's structure and ground state.", "The crystal's relaxation began in space group C2/m with 12 atoms in the primitive cell, and ended within 0.03 Å of the higher symmetry of space group Cmmm.", "Without a U, the gap in r²SCAN of a compound with moments on an open d shell can be several times too narrow."]}, "run_times": {"this_property": ["HSE06 single point with band energies (24 atoms, 30 k-points, bands at 6 k-points, spin-polarised): 53 s on 16 vCPUs (Intel Xeon).", "r²SCAN single point with independent-particle optics, 2 runs (24 atoms, 128 k-points, spin-polarised): 83 s (1 k-point for the optics, 30 empty bands) and 17 min (65 empty bands, k·p interpolation between the k-points) on 16 vCPUs (Intel Xeon).", "Together these used 5.2 vCPU-hours."]}}